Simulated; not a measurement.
{"formula": "BaCuZnF7", "space_group": "P2_1/c", "property": "altermagnetism and spin splitting", "method": {"name": "r²SCAN", "program": "dft", "known_error": "Its classing of a given order agreed with a second analysis for all 137 antiferromagnets in our tests, so it is as sure as the calculated order and structure."}, "notes": ["The remaining notes are on the crystal's structure and ground state.", "r²SCAN can choose the wrong magnetic order, or give one to a crystal that really has none."], "caution": "The crystal's structure or ground state is in some doubt; see the notes after the results.", "values": {"is_altermagnet": false, "largest_spin_moment_within_a_sphere_μB": 1.2, "best_other_order_less_best_altermagnet_meV_per_magnetic_atom": -2.2}, "structure": {"cell": {"a": 5.52, "b": 9.822, "c": 9.495, "beta": 93.06}, "sites": [["Ba", "4e", 0.2415, 0.1819, 0.0002], ["Cu", "4e", 0.305, 0.614, 0.1871], ["Zn", "4e", 0.1965, 0.6011, 0.8113], ["F", "4e", 0.0253, 0.7067, 0.2483], ["F", "4e", 0.1174, 0.5437, 0.6232], ["F", "4e", 0.1388, 0.0467, 0.6301], ["F", "4e", 0.2394, 0.691, 0.0029], ["F", "4e", 0.3853, 0.5433, 0.3646], ["F", "4e", 0.3948, 0.0558, 0.3776], ["F", "4e", 0.4767, 0.724, 0.7463]], "relaxed_in": "r²SCAN", "starting_structure": "a calculated one from the Materials Project"}, "ground_state": {"method": "r²SCAN", "program": "dft", "energy_above_hull_meV_per_atom": 0, "magnetic_order": "antiferromagnetic"}, "notes_on_the_results": {"notes": ["In the calculated order, spins are opposed in all of the Cu–Cu pairs at 4.81 Å and in all at 5.26 Å. The real crystal's pattern can be another.", "It isn't an altermagnet, since an inversion takes one spin's atoms to the other's, which makes the two spins' bands the same at every k-point. Of the orders that were searched, the best altermagnet lies 2.2 meV per Cu higher. That compares the best order of each sort on the structure and k-points of the search's rougher runs, and so leaves out what each gains by relaxing.", "The remaining notes are on the crystal's structure and ground state.", "Without a U, the gap in r²SCAN of a compound with moments on an open d shell can be several times too narrow."]}}